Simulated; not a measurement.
{"formula": "FeNi5Cu2", "space_group": "I4/mmm", "property": "band gap", "method": {"name": "HSE06, without phonons or spin–orbit coupling", "program": "dft", "known_error": "In our tests HSE06 closed several narrow gaps, of up to 0.3 eV, and an optical one of 0.75 eV. A zero can also be false where the real crystal has a lower symmetry."}, "notes": ["The remaining notes are on the crystal's structure and ground state.", "r²SCAN puts the magnetic metals Cr, Fe and Co too low in energy beside many of their compounds, so one that has been made can seem unstable, most of all where that element is among its competing phases.", "r²SCAN can give a metal moments that are too large, or that the real one lacks, and can choose the wrong order."], "values": {"band_gap_eV": 0.0}, "structure": {"cell": {"a": 3.552, "c": 13.81}, "sites": [["Fe", "2a", 0, 0, 0], ["Ni", "2b", 0, 0, 0.5], ["Ni", "8g", 0, 0.5, 0.1226], ["Cu", "4e", 0, 0, 0.2505]], "relaxed_in": "r²SCAN", "starting_structure": "a calculated one from the Alexandria database"}, "ground_state": {"method": "r²SCAN", "program": "dft", "energy_above_hull_meV_per_atom": 32, "band_gap_eV": 0.0, "magnetic_order": "ferromagnetic"}, "notes_on_the_results": {"notes": ["Neither spin has a gap at the Fermi level in HSE06."]}, "run_times": {"this_property": ["HSE06 single point with band energies (8 atoms, 243 k-points, bands at 10 k-points, spin-polarised): 58 s on 16 vCPUs (AMD EPYC).", "HSE06 single point (8 atoms, 243 k-points, spin-polarised): 47 s on 16 vCPUs (AMD EPYC).", "Together these used 28 vCPU-minutes."]}}